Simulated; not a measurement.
{"material": "ZrO2 with Lu on 3.12% of the cation sites and Nb on 3.12% of the cation sites, stress-free", "wanted": "its permittivity, stiffness and piezoelectric constants", "series": ["Fluorite oxides with 1 Lu on cation sites and 1 Nb on cation sites, in a cell of 32 formula units, stress-free: the host changes", "ZrO2 with 1 X on cation sites and 1 Nb on cation sites, in a cell of 32 formula units, stress-free: the element X changes", "ZrO2 with n Lu on cation sites and n Nb on cation sites, in a cell of 32 formula units, stress-free: the number n changes"], "method": "Plane-wave PAW DFT in our DFT code, at 0 K, in a neutral periodic cell of 32 formula units, Zr30LuNbO64, with a smooth cutoff centred at 570 eV (510 in HSE06). Structures were searched with the learned potential PET-MAD, and relaxed on the forces of r²SCAN+rVV10. The cations are in one fixed quasi-random arrangement. The search for the tetragonal phase leans against forms in which Hf and Zr lose their eighth bond, so such a form can lie lower. The cell's edges are relaxed and its angles held, but for the monoclinic one. Values in r²SCAN, PBEsol, LDA and HSE06 are each relaxed again in that functional, on its own lattice. Gaps are between the last filled and the first empty level on four k-points that include Γ, after a search for lower electronic states. Optical permittivities and Born charges are by perturbation theory, on k-points that our DFT code refines. The ions' harmonic response, the stiffness and the Berry phases are by finite differences on the k-point (¼, ¼, ¼), and in HSE06 on those four points.", "definitions": "Permittivities are relative and at fixed strain, stiffnesses are at fixed field, and piezoelectric constants are the proper ones. All are those of one domain, with no part from moving walls, hopping defects or a change of phase. Axes 1, 2 and 3 are x, y and z, which lie along or near each cell's a, b and c. In the polar phase a is the long axis, and c points along the polarisation as counted from the fluorite structure. The tetragonal phase has a cell like the fluorite's, and its fourfold axis is that of its largest shift, which is usually a. d33f is along c, with the plane across it clamped. A mean is a third of the trace. The effective polar frequency is that at which one vibration with all the Born charges' strength would give the ions' part of the permittivity. The shifts are means along axis 3, for a field or a strain along it, and linearity is tested only there. Coordinations are Hoppe's effective ones.", "known_errors": ["Mean errors of r²SCAN+rVV10 against measurements at room temperature, with marks that were set beforehand: monoclinic and polar fluorites' static permittivity, 17% on 4 values (mark 25%); bulk yttria-stabilised zirconia's static permittivity, 21% on 4 values (mark 20%) and 44% on 1 change with doping, which misses; doped tetragonal and cubic films' static permittivity, 41% on 6 values (mark 25%), which misses; yttria-stabilised zirconia's optical permittivity, 9% on 1 value (mark 10%).", "For HfO2 and its alloys alone, the sizes were off by these amounts: static permittivity −31 to +145% (8 values).", "For ZrO2 and its alloys alone, the sizes were off by these amounts: static permittivity −11 to +27% (6 values); optical permittivity +9% (1 value).", "Laboratories differ by up to about half on these permittivities. Stiffnesses, piezoelectric constants, strained films and uncompensated vacancies weren't checked against measurements.", "Against denser k-meshes, in one or two doped cells, the semilocal permittivities, stiffnesses and e33 moved by 0.2% at most, and the shears' e by under 2%, but the one k-point splits tetragonal HfO2's two equal principal values by up to 6%.", "In 16 polar cells VASP, along our DFT code's patterns of shifts, differed on average by 2.9% in the ions' part of ε33, 3.7% in e33 and 0.6% in C33.", "In 3 doped hafnias, the standard deviation between two or three quasi-random arrangements was 0 to 2% in the monoclinic phase's mean static permittivity, 1 to 5% in the polar one's, 18 to 39% in the tetragonal one's and 7 to 43% in e33.", "In 5 doped zirconias, the standard deviation between two or three quasi-random arrangements was 0 to 1% in the monoclinic phase's mean static permittivity, 1 to 10% in the polar one's, 2 to 7% in the tetragonal one's and 3 to 32% in e33."], "phases": {"polar orthorhombic (Pca2₁)": {"mean_static_permittivity": {"r²SCAN+rVV10": 25.3, "r²SCAN": 26.2, "PBEsol": 26.7, "LDA": 24.8, "HSE06": 25.2}, "static_permittivity_11_22_33": {"r²SCAN+rVV10": [21.7, 27.3, 27.0], "r²SCAN": [22.2, 28.5, 28.0], "PBEsol": [23.0, 29.3, 27.8], "LDA": [21.6, 27.1, 25.7], "HSE06": [21.3, 27.3, 27.1]}, "mean_optical_permittivity": {"r²SCAN+rVV10": 5.08, "r²SCAN": 5.06, "PBEsol": 5.55, "LDA": 5.53, "HSE06": 4.7}, "e33_C_per_m2": {"r²SCAN+rVV10": -1.67, "r²SCAN": -1.51, "PBEsol": -1.55, "LDA": -1.76, "HSE06": -1.44}, "e31_C_per_m2": {"r²SCAN+rVV10": -1.81, "r²SCAN": -2.12, "PBEsol": -1.69, "LDA": -1.29, "HSE06": -2.23}, "e32_C_per_m2": {"r²SCAN+rVV10": -1.93, "r²SCAN": -1.94, "PBEsol": -1.81, "LDA": -1.71, "HSE06": -1.85}, "e15_C_per_m2": {"r²SCAN+rVV10": -0.27, "r²SCAN": -0.33, "PBEsol": -0.27, "LDA": -0.19, "HSE06": -0.36}, "e24_C_per_m2": {"r²SCAN+rVV10": 0.75, "r²SCAN": 0.76, "PBEsol": 0.8, "LDA": 0.79, "HSE06": 0.67}, "d33_pm_per_V": {"r²SCAN+rVV10": -2.6, "r²SCAN": -1.8, "PBEsol": -2.4, "LDA": -3.4, "HSE06": -1.6}, "d31_pm_per_V": {"r²SCAN+rVV10": -3.0, "r²SCAN": -4.5, "PBEsol": -2.8, "LDA": -1.0, "HSE06": -5.2}, "d32_pm_per_V": {"r²SCAN+rVV10": -3.1, "r²SCAN": -2.9, "PBEsol": -3.0, "LDA": -2.8, "HSE06": -2.5}, "d15_pm_per_V": {"r²SCAN+rVV10": -3.1, "r²SCAN": -4.0, "PBEsol": -3.3, "LDA": -2.1, "HSE06": -4.4}, "d24_pm_per_V": {"r²SCAN+rVV10": 8.7, "r²SCAN": 8.9, "PBEsol": 9.9, "LDA": 9.2, "HSE06": 7.6}, "d33f_pm_per_V": {"r²SCAN+rVV10": -4.5, "r²SCAN": -4.01, "PBEsol": -4.33, "LDA": -4.77, "HSE06": -3.69}, "C11_C22_C33_GPa": {"r²SCAN+rVV10": [368, 384, 370], "r²SCAN": [343, 382, 375], "PBEsol": [358, 371, 359], "LDA": [398, 390, 369], "HSE06": [337, 398, 391]}, "C23_C13_C12_GPa": {"r²SCAN+rVV10": [125, 107, 143], "r²SCAN": [124, 99, 130], "PBEsol": [124, 109, 142], "LDA": [132, 127, 164], "HSE06": [128, 95, 128]}, "C44_C55_C66_GPa": {"r²SCAN+rVV10": [87, 89, 125], "r²SCAN": [85, 82, 119], "PBEsol": [81, 83, 119], "LDA": [86, 93, 130], "HSE06": [88, 80, 120]}, "Hill_bulk_and_shear_moduli_GPa": {"r²SCAN+rVV10": [208, 108], "r²SCAN": [200, 105], "PBEsol": [204, 102], "LDA": [222, 109], "HSE06": [202, 107]}, "gap_eV": {"r²SCAN+rVV10": 3.55, "r²SCAN": 3.57, "PBEsol": 3.14, "LDA": 3.15, "HSE06": 4.77}, "lattice_constants_A": {"r²SCAN+rVV10": [5.272, 5.06, 5.084], "r²SCAN": [5.288, 5.072, 5.099], "PBEsol": [5.258, 5.051, 5.072], "LDA": [5.213, 5.016, 5.031], "HSE06": [5.271, 5.058, 5.085]}, "what_explains_them_in_r²SCAN+rVV10": {"volume_per_cation_site_A3": 33.9, "density_g_per_cm3": 6.166, "by_element": {"Lu": {"coordination": 6.8, "bond_A": 2.231, "bader_charge_e": 2.22, "mean_born_charge_e": 3.96, "shift_against_O_pm_per_MV_per_cm": 0.86, "shift_against_O_pm_per_percent_of_strain": -1.46}, "Zr": {"coordination": 6.7, "bond_A": 2.146, "bader_charge_e": 2.69, "mean_born_charge_e": 5.38, "shift_against_O_pm_per_MV_per_cm": 0.89, "shift_against_O_pm_per_percent_of_strain": -1.2}, "Nb": {"coordination": 6.4, "bond_A": 2.043, "bader_charge_e": 2.88, "mean_born_charge_e": 6.27, "shift_against_O_pm_per_MV_per_cm": 0.87, "shift_against_O_pm_per_percent_of_strain": -1.12}, "O": {"coordination": 3.4, "bond_A": 2.142, "bader_charge_e": -1.34, "mean_born_charge_e": -2.68}}, "largest_shear_stress_that_the_held_shape_leaves_GPa": 0.2, "anions'_mean_polar_shift_A": 0.288, "effective_polar_frequency_per_cm": 304, "ions'_part_of_the_permittivity_33": {"linear": 22.0, "between fields of ±1 MV/cm": 22.0}, "with_the_ions_clamped": {"e33_C_per_m2": 0.66, "C33_GPa": 422}, "ions'_part_of_e33_C_per_m2": {"linear": -2.33, "between strains of ±0.5%": -2.33}}}, "tetragonal (P4₂/nmc)": {"mean_static_permittivity": {"r²SCAN+rVV10": 48.4, "r²SCAN": 56.1, "PBEsol": 51.7, "LDA": 39.9, "HSE06": 52.4}, "static_permittivity's_principal_values": {"r²SCAN+rVV10": [18.7, 61.6, 64.9], "r²SCAN": [18.5, 72.5, 77.2], "PBEsol": [20.2, 65.2, 69.7], "LDA": [21.1, 47.5, 51.2], "HSE06": [18.9, 67.4, 70.8]}, "mean_optical_permittivity": {"r²SCAN+rVV10": 5.11, "r²SCAN": 5.08, "PBEsol": 5.59, "LDA": 5.61, "HSE06": 4.74}, "Hill_bulk_and_shear_moduli_GPa": {"r²SCAN+rVV10": [193, 73]}, "gap_eV": {"r²SCAN+rVV10": 3.7, "r²SCAN": 3.76, "PBEsol": 3.3, "LDA": 3.19, "HSE06": 5.1}, "lattice_constants_A": {"r²SCAN+rVV10": [5.203, 5.086, 5.082], "r²SCAN": [5.23, 5.096, 5.093], "PBEsol": [5.181, 5.074, 5.07], "LDA": [5.11, 5.037, 5.032], "HSE06": [5.206, 5.08, 5.076]}, "share_of_Hf_and_Zr_with_eight_bonds_of_those_that_vacancies_allow": {"r²SCAN+rVV10": 1.0, "r²SCAN": 1.0, "PBEsol": 1.0, "LDA": 1.0, "HSE06": 1.0}, "what_explains_them_in_r²SCAN+rVV10": {"volume_per_cation_site_A3": 33.62, "density_g_per_cm3": 6.217, "by_element": {"Lu": {"coordination": 7.5, "bond_A": 2.267, "bader_charge_e": 2.24, "mean_born_charge_e": 3.98, "shift_against_O_pm_per_MV_per_cm": 1.98}, "Zr": {"coordination": 6.7, "bond_A": 2.155, "bader_charge_e": 2.7, "mean_born_charge_e": 5.46, "shift_against_O_pm_per_MV_per_cm": 2.33}, "Nb": {"coordination": 4.3, "bond_A": 1.922, "bader_charge_e": 2.84, "mean_born_charge_e": 6.09, "shift_against_O_pm_per_MV_per_cm": 3.08}, "O": {"coordination": 3.3, "bond_A": 2.149, "bader_charge_e": -1.34, "mean_born_charge_e": -2.72}}, "anions'_mean_tetragonal_shift_along_a_b_c_A": [0.26, 0.04, 0.02], "effective_polar_frequency_per_cm": 210, "ions'_part_of_the_permittivity_33": {"linear": 59.1, "between fields of ±1 MV/cm": 59.1}}}, "monoclinic (P2₁/c)": {"mean_static_permittivity": {"r²SCAN+rVV10": 20.1, "r²SCAN": 20.4, "PBEsol": 20.9, "LDA": 19.8, "HSE06": 19.6}, "static_permittivity's_principal_values": {"r²SCAN+rVV10": [16.2, 21.2, 22.9], "r²SCAN": [16.6, 21.4, 23.2], "PBEsol": [17.0, 21.9, 23.9], "LDA": [16.0, 20.7, 22.6], "HSE06": [16.3, 20.3, 22.1]}, "mean_optical_permittivity": {"r²SCAN+rVV10": 4.92, "r²SCAN": 4.88, "PBEsol": 5.34, "LDA": 5.34, "HSE06": 4.53}, "Hill_bulk_and_shear_moduli_GPa": {"r²SCAN+rVV10": [166, 93]}, "gap_eV": {"r²SCAN+rVV10": 3.51, "r²SCAN": 3.46, "PBEsol": 3.06, "LDA": 3.1, "HSE06": 4.63}, "lattice_constants_A": {"r²SCAN+rVV10": [5.286, 5.126, 5.232], "r²SCAN": [5.33, 5.153, 5.224], "PBEsol": [5.294, 5.127, 5.211], "LDA": [5.237, 5.084, 5.181], "HSE06": [5.326, 5.151, 5.196]}, "what_explains_them_in_r²SCAN+rVV10": {"angles_deg": [90.0, 90.0, 99.1], "volume_per_cation_site_A3": 35.0, "density_g_per_cm3": 5.973, "by_element": {"Lu": {"coordination": 6.8, "bond_A": 2.223, "bader_charge_e": 2.21, "mean_born_charge_e": 3.89, "shift_against_O_pm_per_MV_per_cm": 0.48}, "Zr": {"coordination": 6.7, "bond_A": 2.142, "bader_charge_e": 2.68, "mean_born_charge_e": 5.31, "shift_against_O_pm_per_MV_per_cm": 0.57}, "Nb": {"coordination": 6.4, "bond_A": 2.043, "bader_charge_e": 2.88, "mean_born_charge_e": 6.24, "shift_against_O_pm_per_MV_per_cm": 0.66}, "O": {"coordination": 3.4, "bond_A": 2.14, "bader_charge_e": -1.34, "mean_born_charge_e": -2.65}}, "largest_shear_stress_that_the_held_shape_leaves_GPa": 0.3, "effective_polar_frequency_per_cm": 346, "ions'_part_of_the_permittivity_33": {"linear": 16.1, "between fields of ±1 MV/cm": 16.1}}}}, "changes": {"from": "ZrO2, stress-free", "the polar phase's mean static permittivity": {"r²SCAN+rVV10": 0.3, "r²SCAN": 0.4, "PBEsol": 0.3, "LDA": 0.3, "HSE06": 0.4, "methods_agree_on_the_sign": "yes"}, "the polar phase's e33, in C/m²": {"r²SCAN+rVV10": -0.01, "r²SCAN": -0.03, "PBEsol": 0.01, "LDA": 0.02, "HSE06": -0.03, "methods_agree_on_the_sign": "no"}, "the polar phase's d33 with its plane clamped, in pm/V": {"r²SCAN+rVV10": -0.07, "r²SCAN": -0.11, "PBEsol": -0.04, "LDA": -0.01, "HSE06": -0.13, "methods_agree_on_the_sign": "too close to tell"}, "the tetragonal phase's mean static permittivity": {"r²SCAN+rVV10": -0.3, "r²SCAN": -0.7, "PBEsol": 0.2, "LDA": -0.3, "HSE06": 0.1, "methods_agree_on_the_sign": "too close to tell"}, "the monoclinic phase's mean static permittivity": {"r²SCAN+rVV10": 0.3, "r²SCAN": 0.3, "PBEsol": 0.3, "LDA": 0.3, "HSE06": 0.4, "methods_agree_on_the_sign": "yes"}}, "r²SCAN+rVV10_structure_of_the_polar_phase": {"cell_A": [[10.543, 0.0, 0.0], [0.0, 10.121, 0.0], [0.0, 0.0, 10.167]], "fractional_positions": {"Lu": "0.9859 0.9915 0.9994", "Zr": "0.9839 0.9915 0.5002; 0.0162 0.7588 0.7497; 0.0140 0.7599 0.2497; 0.9850 0.4919 0.9996; 0.9850 0.4909 0.5001; 0.0163 0.2565 0.7484; 0.0164 0.2581 0.2486; 0.7662 0.9901 0.7503; 0.7656 0.9924 0.2506; 0.7368 0.7605 0.0041; 0.7346 0.7586 0.5000; 0.7654 0.4918 0.2492; 0.7332 0.2567 0.0018; 0.7354 0.2584 0.4995; 0.4851 0.9910 0.9993; 0.4845 0.9932 0.5000; 0.5130 0.7583 0.7477; 0.5151 0.7596 0.2499; 0.4842 0.4919 0.0007; 0.4843 0.4932 0.4994; 0.5159 0.2580 0.7515; 0.5145 0.2591 0.2509; 0.2647 0.9902 0.7510; 0.2649 0.9912 0.2491; 0.2344 0.7587 0.9996; 0.2335 0.7584 0.4986; 0.2659 0.4898 0.7501; 0.2650 0.4922 0.2504; 0.2330 0.2585 0.0020; 0.2354 0.2581 0.4994", "Nb": "0.7665 0.4909 0.7514", "O": "0.8643 0.8491 0.8711; 0.8837 0.8551 0.6237; 0.8658 0.8570 0.3762; 0.8775 0.8504 0.1283; 0.9302 0.5838 0.8116; 0.8123 0.5871 0.5776; 0.9316 0.5917 0.3227; 0.8161 0.5887 0.0676; 0.8591 0.3607 0.8703; 0.8835 0.3575 0.6258; 0.8651 0.3572 0.3744; 0.8843 0.3571 0.1228; 0.9300 0.0920 0.8114; 0.8143 0.0891 0.5671; 0.9337 0.0906 0.3201; 0.8121 0.0931 0.0743; 0.6168 0.8864 0.8739; 0.6339 0.8940 0.6241; 0.6156 0.8936 0.3750; 0.6323 0.8961 0.1246; 0.6872 0.6467 0.8129; 0.5649 0.6619 0.5671; 0.6838 0.6600 0.3193; 0.5680 0.6599 0.0683; 0.6188 0.3977 0.8722; 0.6406 0.3982 0.6292; 0.6155 0.3948 0.3764; 0.6329 0.3940 0.1251; 0.6811 0.1573 0.8220; 0.5658 0.1634 0.5696; 0.6823 0.1610 0.3202; 0.5632 0.1621 0.0682; 0.3672 0.8545 0.8739; 0.3840 0.8560 0.6242; 0.3655 0.8566 0.3743; 0.3854 0.8559 0.1238; 0.4344 0.5905 0.8194; 0.3158 0.5907 0.5698; 0.4335 0.5910 0.3197; 0.3175 0.5906 0.0695; 0.3673 0.3557 0.8745; 0.3870 0.3570 0.6242; 0.3658 0.3570 0.3747; 0.3828 0.3562 0.1250; 0.4343 0.0885 0.8178; 0.3161 0.0899 0.5692; 0.4340 0.0903 0.3198; 0.3166 0.0884 0.0679; 0.1209 0.8897 0.8704; 0.1333 0.8934 0.6233; 0.1150 0.8946 0.3745; 0.1375 0.8889 0.1271; 0.1808 0.6547 0.8201; 0.0646 0.6599 0.5683; 0.1824 0.6597 0.3194; 0.0637 0.6608 0.0669; 0.1143 0.3917 0.8745; 0.1354 0.3939 0.6240; 0.1156 0.3942 0.3748; 0.1337 0.4002 0.1246; 0.1834 0.1587 0.8198; 0.0659 0.1612 0.5682; 0.1849 0.1603 0.3200; 0.0702 0.1676 0.0737"}}, "run_times": ["one phase's search with PET-MAD, and its r²SCAN+rVV10 relaxations in our DFT code, 6 runs (96 atoms): 120 to 327 s each on 8 vCPUs (AMD EPYC).", "r²SCAN+rVV10 relaxations and responses to fields and strains, for 3 phases, in our DFT code (96 atoms): 3,090 s on 16 vCPUs (AMD EPYC).", "the phases relaxed again in r²SCAN, in our DFT code, with steps from PET-MAD (96 atoms): 187 s on 8 vCPUs (AMD EPYC).", "r²SCAN relaxations and responses to fields and strains, for 3 phases, in our DFT code (96 atoms): 1,660 s on 16 vCPUs (AMD EPYC).", "the phases relaxed again in PBEsol, in our DFT code, with steps from PET-MAD (96 atoms): 152 s on 8 vCPUs (AMD EPYC).", "PBEsol relaxations and responses to fields and strains, for 3 phases, in our DFT code (96 atoms): 1,341 s on 16 vCPUs (AMD EPYC).", "the phases relaxed again in LDA, in our DFT code, with steps from PET-MAD (96 atoms): 162 s on 8 vCPUs (AMD EPYC).", "LDA relaxations and responses to fields and strains, for 3 phases, in our DFT code (96 atoms): 1,022 s on 16 vCPUs (AMD EPYC).", "HSE06 relaxations and responses to fields and strains, for 3 phases, in our DFT code (96 atoms): 351 s on one H200."]}